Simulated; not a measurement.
{"formula": "Lu2V2O7", "space_group": "Fd-3m", "property": "Bader charges", "method": {"name": "r²SCAN+U (U = 1 eV on V), with Bader's analysis of the density", "program": "our DFT code", "known_error": "In our tests on over 100 crystals, our DFT code's and VASP's mean charges of an element differed by 0.01 e in the median, and by about 0.3 e at most, in perchlorates, where our DFT code's match a calculation with all the electrons."}, "notes": ["Sites are numbered by element in the order of the structure's list, and are given only where an element's atoms differ by 0.05 e or more.", "A Bader charge is not an oxidation state: in a salt it's usually smaller, and in an alloy it also counts how the atoms share the space.", "Our own script averages the atoms' charges, and gives any maximum of the density on a bond between two like atoms of a non-metal or metalloid to those atoms.", "The remaining notes are on the crystal's structure and ground state.", "r²SCAN+U can choose the wrong magnetic order, or give one to a crystal that really has none.", "A U can give moments to a compound with one d electron that really has none, as it does the metal SrVO₃, and VO₂, whose ions really pair."], "structure": {"origin_choice": 2, "cell": {"a": 9.905}, "sites": [["Lu", "16c", 0, 0, 0], ["V", "16d", 0.5, 0.5, 0.5], ["O", "8a", 0.125, 0.125, 0.125], ["O", "48f", 0.4178, 0.125, 0.125]], "relaxed_in": "r²SCAN+U (U = 1 eV on V)", "starting_structure": "a calculated one from the Materials Project"}, "values": {"mean_charges_e": {"Lu": 2.24, "V": 2.26, "O": -1.29}, "charges_of_unlike_sites_e": {"O1": -1.43, "O2": -1.26}, "mean_basin_volumes_Å3": {"Lu": 11.5, "V": 6.9, "O": 12.1}}, "ground_state": {"method": "r²SCAN+U", "program": "our DFT code", "energy_above_hull_meV_per_atom": 35, "magnetic_order": "ferromagnetic"}, "run_times": {"this_property": ["Our DFT code, r²SCAN+U single point with Bader charges (22 atoms, 6×6×6 k-mesh, spin-polarised): 78 s on 4 vCPUs (Intel Xeon)."]}}